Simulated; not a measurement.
{"formula": "LaNiRhP2", "space_group": "P4/nmm", "property": "Bader charges", "method": {"name": "r²SCAN, with Bader's analysis of the density", "program": "our DFT code", "known_error": "In our tests on over 100 crystals, our DFT code's and VASP's mean charges of an element differed by 0.01 e in the median, and by about 0.3 e at most, in perchlorates, where our DFT code's match a calculation with all the electrons."}, "notes": ["A Bader charge is not an oxidation state: in a salt it's usually smaller, and in an alloy it also counts how the atoms share the space.", "Our own script averages the atoms' charges, and gives any maximum of the density on a bond between two like atoms of a non-metal or metalloid to those atoms.", "Electrons between the atoms, as in an electride, count as an atom's unless the density has a maximum there."], "values": {"mean_charges_e": {"La": 1.57, "Ni": -0.07, "Rh": -0.29, "P": -0.61}, "mean_basin_volumes_Å3": {"La": 19.0, "Ni": 11.8, "Rh": 16.6, "P": 16.4}}, "structure": {"origin_choice": 2, "cell": {"a": 4.113, "c": 9.481}, "sites": [["La", "2c", 0.25, 0.25, 0.2617], ["Ni", "2c", 0.25, 0.25, 0.6083], ["Rh", "2a", 0.75, 0.25, 0], ["P", "2b", 0.75, 0.25, 0.5], ["P", "2c", 0.25, 0.25, 0.8585]], "relaxed_in": "r²SCAN", "starting_structure": "a calculated one from the Open Quantum Materials Database"}, "ground_state": {"method": "r²SCAN", "program": "our DFT code", "energy_above_hull_meV_per_atom": 5, "magnetic_order": "none"}, "run_times": {"this_property": ["Our DFT code, r²SCAN single point with Bader charges (10 atoms, 576 k-points): 32 s on 4 vCPUs (AMD EPYC)."]}}